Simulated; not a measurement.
{"formula": "KCuGaF6", "space_group": "P2_1/c", "property": "band gap", "method": {"name": "HSE06, without phonons or spin–orbit coupling", "program": "dft", "known_error": "In our tests on 44 magnetic insulators of 3d metals, HSE06 missed the measured gap, mostly an edge of absorption, by 0.7 eV on average, and was usually too wide."}, "notes": ["Excitations within a partly filled d shell can absorb light far below this gap.", "Coordinates of k are in the reciprocal axes of the conventional cell.", "The remaining notes are on the crystal's structure and ground state.", "r²SCAN can choose the wrong magnetic order, or give one to a crystal that really has none."], "structure": {"cell": {"a": 7.294, "b": 9.879, "c": 6.697, "beta": 93.62}, "sites": [["K", "4e", 0.2406, 0.1147, 0.5004], ["Cu", "4e", 0.255, 0.7343, 0.8211], ["Ga", "2a", 0, 0, 0], ["Ga", "2b", 0.5, 0, 0], ["F", "4e", 0.0253, 0.1642, 0.1323], ["F", "4e", 0.0751, 0.5897, 0.7417], ["F", "4e", 0.2457, 0.0188, 0.9148], ["F", "4e", 0.2449, 0.6657, 0.0817], ["F", "4e", 0.445, 0.5566, 0.7533], ["F", "4e", 0.4918, 0.6819, 0.4064]], "relaxed_in": "r²SCAN", "starting_structure": "a measured one from the Crystallography Open Database"}, "values": {"band_gap_eV": 4.94, "gap_type": "indirect, but nearly direct", "valence_top_at": "Γ", "conduction_bottom_at": "zone-boundary point k = (0, 0, 0.5)", "least_direct_gap_eV": 4.97, "least_direct_gap_at": "zone-boundary point k = (0, 0, 0.5)", "sizes_of_the_largest_moments_within_atomic_spheres_μB": {"Cu": 0.82}}, "ground_state": {"method": "r²SCAN", "program": "dft", "energy_above_hull_meV_per_atom": 0, "band_gap_eV": 1.55, "magnetic_order": "antiferromagnetic"}, "run_times": {"this_property": ["HSE06 single point with band energies (36 atoms, 20 k-points, bands at 6 k-points, spin-polarised): 67 s on 32 vCPUs (AMD EPYC)."]}}